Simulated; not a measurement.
{"formula": "CsGdZnTe3", "space_group": "Cmcm", "property": "electric field gradients and quadrupole couplings", "method": {"name": "r²SCAN+rVV10", "program": "dft", "known_error": "In our tests on 74 crystals, none a known magnet or with a U, 83 quadrupole couplings lay typically 10% from the measured ones, but small ones can be far off, and in four salts with nearly degenerate d orbitals Fe's Mössbauer splittings were mostly 1.6 to 3 times too large."}, "notes": ["The gradients are for atoms at rest. Vzz is the tensor's principal value of largest size. A coupling is the size of eQVzz/h, for the isotope's tabulated quadrupole moment Q (Stone, IAEA, INDC(NDS)-0833, 2021). A site's number counts its element's sites in the structure's order.", "Spin–orbit coupling is left out, which can move the gradients at and beside Gd and Te. In our tests it moved some heavy elements' by next to nothing, and Bi's in Bi₂Se₃ by over half.", "The gradient at Gd is less sure than the known error says: in our tests on three metals, Gd's was 0.4 to 1.6 times the measured one.", "The gradients are those of the magnetic state, whose order, uneven filling of the orbitals or slight distortion can give a site a gradient or an asymmetry that the structure's symmetry forbids. Where it makes a site's atoms differ, the largest is given. An NQR line leaves out the hyperfine field of that order, which would split it.", "The remaining notes are on the crystal's structure and ground state.", "The gap in r²SCAN+rVV10 is typically 20 to 30% too narrow, by our tests.", "With spin–orbit coupling a gap in r²SCAN+rVV10 is usually too narrow, so it needn't be nearer the real one than the gap without.", "r²SCAN+rVV10 can choose the wrong magnetic order, or give one to a crystal that really has none."], "caution": "The crystal's structure or ground state is in some doubt; see the notes after the results.", "structure": {"cell": {"a": 4.413, "b": 16.711, "c": 11.714}, "sites": [["Cs", "4c", 0, 0.2563, 0.25], ["Gd", "4a", 0, 0, 0], ["Zn", "4c", 0, 0.5403, 0.25], ["Te", "4c", 0, 0.9419, 0.25], ["Te", "8f", 0, 0.376, 0.5592]], "relaxed_in": "r²SCAN+rVV10", "starting_structure": "a measured one from the Crystallography Open Database"}, "values": {"sites": {"Cs": {"Vzz_1e21_V_per_m2": 3.23, "asymmetry": 0.46, "isotope": "133Cs", "quadrupole_coupling_size_MHz": 0.268, "highest_NQR_line_MHz": 0.056}, "Gd": {"Vzz_1e21_V_per_m2": 5.21, "asymmetry": 0.22, "isotope": "155Gd", "quadrupole_coupling_size_MHz": 160, "highest_NQR_line_MHz": 80.6}, "Zn": {"Vzz_1e21_V_per_m2": -2.84, "asymmetry": 0.47, "Vzz_axis": "along c", "isotope": "67Zn", "quadrupole_coupling_size_MHz": 8.38, "highest_NQR_line_MHz": 2.42}, "Te1": {"Vzz_1e21_V_per_m2": 17.4, "asymmetry": 0.69}, "Te2": {"Vzz_1e21_V_per_m2": 24.1, "asymmetry": 0.02}}}, "ground_state": {"method": "r²SCAN+rVV10", "program": "dft", "energy_above_hull_meV_per_atom": 0, "magnetic_order": "antiferromagnetic"}, "notes_on_the_results": {"notes": ["The remaining notes are on the crystal's structure and ground state.", "The ground state's band edges weren't searched for again with spin–orbit coupling, so its gap with that may be too wide."]}, "run_times": {"this_property": ["r²SCAN+rVV10 single point with electric field gradients (24 atoms, 72 k-points, spin-polarised): 84 s on 16 vCPUs (AMD EPYC)."]}}